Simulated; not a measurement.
{"formula": "Rb6ICl5", "space_group": "C2/m", "property": "Bader charges", "method": {"name": "r²SCAN+rVV10, with Bader's analysis of the density", "program": "our DFT code", "known_error": "In our tests on over 100 crystals, our DFT code's and VASP's mean charges of an element differed by 0.01 e in the median, and by about 0.3 e at most, in perchlorates, where our DFT code's match a calculation with all the electrons."}, "notes": ["A Bader charge is not an oxidation state: in a salt it's usually smaller, and in an alloy it also counts how the atoms share the space.", "Our own script averages the atoms' charges, and gives any maximum of the density on a bond between two like atoms of a non-metal or metalloid to those atoms.", "The values leave out spin–orbit coupling.", "The remaining notes are on the crystal's structure and ground state.", "The gap of a halide in r²SCAN+rVV10 is typically 25 to 35% too narrow, by our tests.", "With spin–orbit coupling a gap in r²SCAN+rVV10 is usually too narrow, so it needn't be nearer the real one than the gap without."], "structure": {"cell": {"a": 8.19, "b": 14.171, "c": 8.18, "beta": 109.61}, "sites": [["Rb", "4i", 0.2654, 0, 0.7405], ["Rb", "8j", 0.2367, 0.3236, 0.7408], ["I", "2a", 0, 0, 0], ["Cl", "2d", 0, 0.5, 0.5], ["Cl", "4g", 0, 0.3325, 0], ["Cl", "4h", 0, 0.1612, 0.5]], "relaxed_in": "r²SCAN+rVV10", "starting_structure": "a calculated one from the Alexandria database"}, "values": {"mean_charges_e": {"Rb": 0.85, "I": -0.79, "Cl": -0.86}, "mean_basin_volumes_Å3": {"Rb": 29.3, "I": 58.6, "Cl": 40.9}}, "ground_state": {"method": "r²SCAN+rVV10", "program": "our DFT code", "energy_above_hull_meV_per_atom": 19, "magnetic_order": "none"}, "run_times": {"this_property": ["Our DFT code, r²SCAN+rVV10 single point with Bader charges (12 atoms, 100 k-points): 14 s on 16 vCPUs (Intel Xeon)."]}}